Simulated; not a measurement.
{"material": "amorphous SiO₂/largely crystalline HfO₂ with an oxide layer of 50% Pa and 50% Ti, at 3.6×10¹⁴ cations/cm²", "family": "thinner and thicker dipole layers between amorphous silica and largely crystalline hafnia", "design": {"dopant": "Pa", "codopant": "Ti", "share": 50, "cations": 4}, "added_cations_1e14_per_cm2": {"Pa": 1.81, "Ti": 1.81}, "method": "Learned potentials made this structure. NEP89 quenched the two films, and PET-MAD relaxed them, and then, with every mass set to 25 u, melted the middle of the stack at 5000 K, held it at 3200 K for 4.5 ps, cooled it to 1400 K in 9 ps and then to 100 K, and relaxed it. r²SCAN at 500 eV (PAW, Γ point, dipole correction) then relaxed it for up to 12 steps, towards 0.12 eV/Å. Atoms tagged 0 stayed where the potentials put them, and those tagged 2 moved as one body. The undoped stacks' and crystalline oxides' values were calculated beforehand in the DFT code, with the same PAW files. A threshold shift is the vacuum step of a blank, which is the same stack with a layer of HfO₂, less this stack's. The blank's layer has as many cations as this one. What HSE06 adds to the blank is taken from a blank with eight. No cell was tested for whether bonds still join the silica to the hafnia.", "check_against_measurements": "At this dose the method failed its check. With La, Al and Y, mean shifts from the blank were 0.165 V off, where predicting no shift gives 0.166, though the three came out in the measured order. From the stack with no layer, which wasn't the check's zero, they were 0.05 V off. The measured values were interpolated or scaled from other doses, and the other elements and quantities are unchecked at this one. No measured shift was compared for Pa. Measured with Ti alone, in other stacks: about +0.25 V for 1 nm of its oxide (Maeng et al., Applied Physics Letters 96, 082905, 2010).", "limits": "There is no silicon channel, gate metal or fixed charge, and the layer was put at the interface by hand. The potentials have no explicit long-range electrostatics. PET-MAD's energies favour large dipoles more than r²SCAN's do, so it probably exaggerates differences between layers. The slab's free faces can set its gap. The melt's height is fixed by an assumed volume for each oxide, which the added thickness mostly repeats.", "note": "This is one small glass. Its step scatters from glass to glass by 0.6 to 1.2 V, depending on the layer, so only the mean of many is a prediction. A state's shares are as the DFT code divides it among the atoms, and another division would give other shares.", "zero_of_the_shifts": "The blank only adds HfO₂ to HfO₂, which should shift nothing, yet its vacuum step lies 0.21 ± 0.05 V from that of the stack with no layer, for an unknown cause. So the zero of these shifts is unsure by about that much, and those from the blank were mostly more negative than the measured ones. This layer's mean shift is negative from the blank and positive from the stack with no layer, so the calculation doesn't show which way it moves a threshold.", "threshold_shift_of_all_cells_V": {"mean": -0.113, "standard_error": 0.058, "cells": 128, "mean_from_the_stack_with_no_layer": 0.1}, "r2SCAN": {"vacuum_step_hafnia_less_silica_eV": -1.863, "slab_gap_eV": 3.17, "highest_filled_state_shares": {"O": 0.95, "Si": 0.0, "Hf": 0.05, "Pa": 0.0, "Ti": 0.0}, "lowest_empty_state_shares": {"O": 0.09, "Si": 0.0, "Hf": 0.0, "Pa": 0.91, "Ti": 0.0}, "threshold_shift_V": 0.4, "largest_force_left_eV_per_angstrom": 0.047, "dopants": {"Pa": {"effective_coordination_number": 4.27, "oxygen_bond_angstrom": 2.098, "share_of_its_oxygens_on_Si": 0.22, "share_of_its_oxygens_on_Hf": 0.67}, "Ti": {"effective_coordination_number": 4.38, "oxygen_bond_angstrom": 1.859, "share_of_its_oxygens_on_Si": 0.44, "share_of_its_oxygens_on_Hf": 0.44}}, "Si_O_Si_bridges": 41, "oxygens_on_one_Si": 14, "O_O_bonds": 0}, "structure_from_the_learned_potentials": {"cell_angstrom": [10.5, 10.5, 28.0], "elements": "O Si O Si O O Si Si O Si O Si O O O O Si O O O O Si Si O O O Si O O O O O Si O O O O Si O O O O Si O O Si Si Si O O O Si O O Si O O O O O O Si Si O O O O O Si Si Si Si O O O O O Hf O Hf O Hf O O O O Hf O O O Hf O O O Hf Hf O O O O O Hf O O O Hf O O O O O Hf Hf Hf Hf Hf Hf O O Hf O O O O Hf Hf O Hf O O Hf O Hf O O O O Hf Hf Hf O O O O O Pa Ti O Ti O O O O O O Pa O", "tags": "1100011110000011101010000110011010101000100101000000110010011111111111001212111211112212122112111112212212221221121221222122121222221111221212111111111111111", "positions_angstrom": [[6.789, 0.76, 14.08], [6.963, 2.343, 11.206], [5.775, 4.204, 5.55], [0.482, 7.724, 6.193], [7.397, 4.171, 7.56], [2.835, 3.878, 10.042], [5.487, 10.398, 10.908], [5.51, 10.302, 13.764], [6.834, 3.626, 12.171], [7.151, 4.893, 6.113], [1.87, 5.605, 8.428], [2.647, 4.184, 8.439], [4.549, 8.046, 6.451], [10.038, 4.964, 7.424], [7.06, 2.76, 9.641], [6.338, 5.732, 10.884], [6.022, 6.92, 9.884], [0.224, 9.252, 5.649], [7.452, 7.731, 9.813], [6.677, 8.81, 7.564], [2.488, 2.66, 12.366], [1.114, 0.074, 6.101], [10.056, 5.0, 5.793], [2.691, 8.866, 8.354], [0.391, 0.531, 7.47], [10.11, 3.283, 10.899], [2.524, 4.069, 11.648], [0.072, 7.45, 7.769], [1.223, 1.496, 5.32], [10.121, 5.832, 9.883], [0.377, 1.034, 12.224], [8.544, 4.627, 5.289], [3.358, 8.69, 9.858], [0.797, 4.043, 5.313], [1.167, 5.087, 11.783], [3.434, 2.932, 5.604], [6.652, 10.15, 9.781], [5.918, 7.465, 7.082], [4.088, 4.281, 7.703], [10.306, 6.548, 5.311], [9.017, 6.402, 15.065], [8.363, 1.619, 7.654], [0.286, 5.98, 8.449], [8.294, 1.539, 11.646], [2.669, 10.062, 6.155], [7.232, 5.194, 12.132], [9.507, 0.617, 8.277], [7.537, 9.067, 8.91], [5.611, 6.534, 8.374], [2.092, 7.518, 6.141], [8.942, 9.605, 8.382], [4.738, 3.371, 6.507], [5.615, 1.463, 11.305], [9.972, 1.04, 9.739], [7.131, 2.637, 8.044], [1.788, 3.089, 7.566], [8.858, 5.335, 12.001], [5.706, 2.26, 7.277], [6.842, 6.506, 6.145], [6.824, 5.974, 13.463], [3.951, 10.144, 10.347], [9.855, 1.687, 11.204], [10.453, 5.703, 15.089], [1.058, 6.572, 14.256], [3.488, 5.047, 12.567], [4.68, 7.766, 10.272], [3.476, 1.104, 17.011], [4.124, 0.609, 13.67], [7.946, 0.725, 15.202], [10.148, 4.856, 11.173], [1.808, 2.898, 5.929], [3.081, 8.616, 6.789], [8.763, 7.52, 18.174], [1.969, 9.066, 22.707], [7.424, 1.308, 16.636], [5.469, 9.064, 22.703], [4.738, 7.834, 18.105], [0.086, 6.692, 18.463], [3.481, 6.024, 16.524], [3.72, 2.666, 22.269], [8.594, 9.759, 15.489], [3.91, 1.99, 18.654], [7.136, 9.387, 17.886], [5.538, 9.183, 14.924], [3.722, 4.136, 20.878], [7.222, 4.135, 20.887], [3.934, 4.914, 14.693], [1.978, 6.623, 22.652], [1.9, 5.648, 18.943], [0.219, 4.139, 20.891], [7.219, 2.662, 22.274], [8.724, 2.488, 18.763], [5.291, 0.317, 19.133], [8.969, 6.622, 22.659], [3.903, 6.011, 18.495], [0.146, 1.663, 18.623], [2.082, 9.23, 13.129], [0.056, 0.453, 17.001], [0.215, 3.001, 16.943], [1.973, 3.814, 22.699], [7.223, 1.41, 20.688], [4.522, 7.91, 15.97], [3.728, 6.664, 20.693], [0.212, 1.413, 20.693], [0.478, 5.667, 16.702], [5.472, 5.253, 21.175], [0.217, 9.384, 20.893], [7.222, 6.662, 20.696], [8.11, 4.325, 16.211], [3.718, 9.384, 20.886], [8.967, 3.813, 22.707], [2.206, 0.827, 13.16], [1.926, 4.151, 17.246], [3.721, 7.915, 22.28], [2.0, 10.31, 16.957], [0.219, 7.918, 22.287], [8.969, 5.254, 21.183], [2.856, 8.838, 16.063], [5.471, 1.37, 22.639], [7.22, 7.914, 22.283], [3.718, 1.409, 20.687], [6.572, 6.8, 16.6], [7.222, 9.382, 20.889], [5.471, 6.62, 22.653], [9.221, 9.364, 17.313], [0.218, 2.666, 22.277], [2.537, 3.72, 15.433], [5.47, 10.498, 21.17], [0.222, 6.665, 20.701], [8.967, 9.065, 22.711], [1.968, 0.001, 21.176], [5.467, 3.812, 22.7], [6.762, 7.549, 18.507], [9.12, 1.757, 14.723], [5.95, 2.666, 18.507], [9.089, 5.223, 19.059], [1.968, 1.374, 22.644], [8.968, 0.002, 21.177], [7.114, 0.872, 18.544], [1.972, 5.255, 21.177], [10.496, 4.183, 14.492], [8.966, 1.371, 22.65], [0.568, 8.443, 17.675], [5.796, 5.552, 19.049], [5.723, 9.574, 12.287], [2.36, 7.296, 12.777], [0.163, 2.484, 15.183], [1.481, 1.131, 14.966], [7.266, 5.702, 15.239], [5.696, 4.547, 15.322], [9.061, 0.043, 19.054], [1.841, 0.194, 18.987], [3.844, 4.001, 18.018], [1.87, 2.759, 18.78], [4.013, 6.939, 14.215], [7.501, 4.051, 18.099], [2.207, 7.998, 10.745]]}, "structure_after_r2SCAN": {"cell_angstrom": [10.5, 10.5, 28.0], "elements": "O Si O Si O O Si Si O Si O Si O O O O Si O O O O Si Si O O O Si O O O O O Si O O O O Si O O O O Si O O Si Si Si O O O Si O O Si O O O O O O Si Si O O O O O Si Si Si Si O O O O O Hf O Hf O Hf O O O O Hf O O O Hf O O O Hf Hf O O O O O Hf O O O Hf O O O O O Hf Hf Hf Hf Hf Hf O O Hf O O O O Hf Hf O Hf O O Hf O Hf O O O O Hf Hf Hf O O O O O Pa Ti O Ti O O O O O O Pa O", "tags": "1100011110000011101010000110011010101000100101000000110010011111111111001212111211112212122112111112212212221221121221222122121222221111221212111111111111111", "positions_angstrom": [[6.492, 0.91, 14.073], [6.873, 2.366, 11.182], [5.775, 4.204, 5.55], [0.482, 7.724, 6.193], [7.397, 4.171, 7.56], [2.765, 3.903, 10.07], [5.446, 10.436, 10.864], [5.304, 10.36, 13.716], [6.772, 3.633, 12.17], [7.151, 4.893, 6.113], [1.87, 5.605, 8.428], [2.647, 4.184, 8.439], [4.549, 8.046, 6.451], [10.038, 4.964, 7.424], [7.043, 2.797, 9.634], [6.237, 5.736, 10.868], [6.011, 6.945, 9.872], [0.224, 9.252, 5.649], [7.454, 7.728, 9.814], [6.677, 8.81, 7.564], [2.276, 2.704, 12.39], [1.114, 0.074, 6.101], [10.056, 5.0, 5.793], [2.691, 8.866, 8.354], [0.391, 0.531, 7.47], [9.923, 3.309, 10.924], [2.388, 4.106, 11.664], [0.072, 7.45, 7.769], [1.223, 1.496, 5.32], [10.056, 5.831, 9.856], [0.18, 1.06, 12.263], [8.544, 4.627, 5.289], [3.37, 8.723, 9.838], [0.797, 4.043, 5.313], [1.014, 5.114, 11.788], [3.434, 2.932, 5.604], [6.641, 10.153, 9.777], [5.918, 7.465, 7.082], [4.088, 4.281, 7.703], [10.306, 6.548, 5.311], [8.718, 6.634, 15.023], [8.363, 1.619, 7.654], [0.286, 5.98, 8.449], [8.158, 1.496, 11.623], [2.669, 10.062, 6.155], [7.108, 5.209, 12.128], [9.507, 0.617, 8.277], [7.537, 9.067, 8.91], [5.611, 6.534, 8.374], [2.092, 7.518, 6.141], [8.942, 9.605, 8.382], [4.738, 3.371, 6.507], [5.513, 1.51, 11.236], [9.944, 1.063, 9.743], [7.131, 2.637, 8.044], [1.788, 3.089, 7.566], [8.727, 5.421, 11.984], [5.706, 2.26, 7.277], [6.842, 6.506, 6.145], [6.607, 5.971, 13.44], [3.924, 10.193, 10.281], [9.706, 1.703, 11.193], [10.127, 5.872, 15.074], [0.751, 6.706, 14.231], [3.299, 5.102, 12.618], [4.707, 7.843, 10.231], [3.102, 1.343, 16.994], [3.89, 0.603, 13.581], [7.648, 0.898, 15.193], [10.001, 4.881, 11.161], [1.808, 2.898, 5.929], [3.081, 8.616, 6.789], [8.398, 7.724, 18.177], [1.574, 9.274, 22.697], [7.11, 1.488, 16.618], [5.074, 9.272, 22.693], [4.387, 8.006, 18.088], [-0.303, 6.858, 18.446], [3.131, 6.198, 16.522], [3.325, 2.875, 22.26], [8.276, 9.926, 15.479], [3.521, 2.184, 18.656], [6.764, 9.581, 17.875], [5.29, 9.253, 14.888], [3.327, 4.344, 20.869], [6.826, 4.343, 20.878], [3.666, 5.042, 14.747], [1.583, 6.831, 22.642], [1.519, 5.846, 18.931], [-0.176, 4.347, 20.881], [6.824, 2.87, 22.264], [8.32, 2.711, 18.72], [4.899, 0.512, 19.121], [8.574, 6.83, 22.649], [3.528, 6.201, 18.493], [-0.252, 1.872, 18.606], [1.808, 9.284, 13.075], [-0.31, 0.628, 17.013], [-0.104, 3.146, 16.887], [1.578, 4.023, 22.689], [6.828, 1.618, 20.678], [4.184, 8.071, 15.958], [3.333, 6.873, 20.683], [-0.183, 1.621, 20.683], [0.124, 5.838, 16.683], [5.077, 5.462, 21.166], [-0.178, 9.593, 20.884], [6.827, 6.871, 20.687], [7.84, 4.601, 16.259], [3.323, 9.592, 20.877], [8.572, 4.022, 22.697], [1.964, 0.872, 13.204], [1.566, 4.333, 17.237], [3.326, 8.124, 22.27], [1.651, 10.522, 16.931], [-0.176, 8.126, 22.277], [8.574, 5.463, 21.173], [2.568, 9.07, 16.057], [5.076, 1.579, 22.629], [6.825, 8.123, 22.274], [3.323, 1.618, 20.678], [6.254, 7.001, 16.6], [6.827, 9.59, 20.879], [5.076, 6.828, 22.643], [8.87, 9.554, 17.316], [-0.177, 2.875, 22.267], [2.208, 3.892, 15.428], [5.075, 10.706, 21.16], [-0.174, 6.873, 20.692], [8.572, 9.274, 22.701], [1.573, 0.21, 21.166], [5.072, 4.021, 22.69], [6.406, 7.753, 18.507], [8.827, 1.915, 14.696], [5.574, 2.84, 18.474], [8.654, 5.42, 19.05], [1.573, 1.583, 22.634], [8.573, 0.21, 21.167], [6.732, 1.05, 18.523], [1.578, 5.463, 21.167], [10.15, 4.354, 14.48], [8.571, 1.58, 22.64], [0.206, 8.601, 17.666], [5.424, 5.734, 19.035], [5.644, 9.642, 12.268], [2.079, 7.356, 12.752], [-0.125, 2.641, 15.136], [1.193, 1.23, 14.99], [6.984, 5.913, 15.244], [5.407, 4.73, 15.458], [8.68, 0.25, 19.047], [1.482, 0.413, 18.972], [3.463, 4.191, 18.035], [1.467, 2.979, 18.799], [3.68, 7.058, 14.214], [7.071, 4.248, 18.08], [2.239, 8.018, 10.75]]}, "run_times": ["melt and quench of 2 cells with the learned potential PET-MAD, 64 runs (157 atoms): 2,881 to 5,072 s each on 4 vCPUs (AMD EPYC, Intel Xeon).", "r²SCAN relaxation, 128 runs (157 atoms): 194 to 1,286 s each on 16 vCPUs (AMD EPYC, Intel Xeon).", "HSE06 single point, 4 runs (157 atoms): 409 to 692 s each on 16 vCPUs (AMD EPYC)."]}